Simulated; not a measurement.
{"formula": "RbLiZrTe3", "space_group": "P2_1/m", "property": "electric field gradients and quadrupole couplings", "method": {"name": "r²SCAN+rVV10", "program": "dft", "known_error": "In our tests on 74 crystals, 83 quadrupole couplings of various elements lay typically 10% from the measured ones, and within 25% four times in five, though small ones can be far off."}, "notes": ["The gradients are for atoms at rest. Vzz is the tensor's principal value of largest size. A coupling is the size of eQVzz/h, for the isotope's tabulated quadrupole moment Q (Stone, IAEA, INDC(NDS)-0833, 2021). A site's number counts its element's sites in the structure's order.", "Spin–orbit coupling is left out, which can move the gradients at and beside Te. In our tests it moved some heavy elements' by next to nothing, and Bi's in Bi₂Se₃ by over half.", "The remaining notes are on the crystal's structure and ground state.", "Without spin–orbit coupling, a narrow gap in r²SCAN+rVV10 of a compound of Sb, Te, Hg or Tl can be too wide as well as too narrow.", "With spin–orbit coupling a gap in r²SCAN+rVV10 is usually too narrow, so it needn't be nearer the real one than the gap without."], "caution": "Some of these results are doubtful; see the notes after them.", "structure": {"cell": {"a": 9.44, "b": 4.264, "c": 10.394, "beta": 109.81}, "sites": [["Rb", "2e", 0.2247, 0.25, 0.2653], ["Li", "2e", 0.0767, 0.25, 0.6026], ["Zr", "2e", 0.684, 0.25, 0.1568], ["Te", "2e", 0.118, 0.25, 0.8752], ["Te", "2e", 0.5365, 0.25, 0.8537], ["Te", "2e", 0.7694, 0.25, 0.4451]], "relaxed_in": "r²SCAN+rVV10", "starting_structure": "a calculated one from the Alexandria database"}, "values": {"sites": {"Rb": {"Vzz_1e21_V_per_m2": -1.65, "asymmetry": 0.28, "isotope": "87Rb", "quadrupole_coupling_size_MHz": 5.33, "highest_NQR_line_MHz": 2.7}, "Li": {"Vzz_1e21_V_per_m2": 0.018, "asymmetry": 0.05, "Vzz_axis": "at 82° to its shortest bond (to Te)", "isotope": "7Li", "quadrupole_coupling_size_MHz": 0.017, "highest_NQR_line_MHz": 0.009}, "Zr": {"Vzz_1e21_V_per_m2": -3.47, "asymmetry": 0.08, "isotope": "91Zr", "quadrupole_coupling_size_MHz": 14.8, "highest_NQR_line_MHz": 4.42}, "Te1": {"Vzz_1e21_V_per_m2": 5.04, "asymmetry": 0.33}, "Te2": {"Vzz_1e21_V_per_m2": -5.56, "asymmetry": 0.98}, "Te3": {"Vzz_1e21_V_per_m2": 5.08, "asymmetry": 0.52}}}, "ground_state": {"method": "r²SCAN+rVV10", "program": "dft", "energy_above_hull_meV_per_atom": 0, "magnetic_order": "none"}, "notes_on_the_results": {"notes": ["Where the asymmetry is near 1, Vzz's sign and axis say little."]}, "run_times": {"this_property": ["r²SCAN+rVV10 single point with electric field gradients (12 atoms, 120 k-points): 10 s on 16 vCPUs (AMD EPYC)."]}}